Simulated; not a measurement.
{"film": "amorphous In–Ga–Zn oxide (In:Ga:Zn = 3:1:2)", "defect": "an oxygen vacancy", "method": "Plane-wave PAW DFT in VASP 6.6.1, with the potentials In_d, Ga_d_GW, Zn, O and H, at 450 eV, in a periodic amorphous cell of about 72 metal atoms, made self-consistent at the one k-point (¼, ¼, ¼). Each run begins with a rough one in PBEsol, which in a charged cell gives a BRMIX warning, as it starts from neutral atoms. Every run is a single point at a structure that r²SCAN relaxed in our DFT code, in a cell that a learned potential had quenched. A defect's structure is a minimum from a search about one site. It needn't be the lowest there, nor its charge the stable one. The cell has one defect for about 100 O, and a uniform background cancels any charge. Its O are matched to the perfect film's by the least movement, which also names any vacant site, and a distance from the defect is from the nearest of that site and its H. r²SCAN and LAK are meta-GGAs, and HSE06 is a screened hybrid. A quadrupole coupling, as NMR sees it, is C_Q = eQV_zz/h, where V_zz is the largest principal value in size of the electric field gradient at the nucleus, with the atoms at rest and no spin. η is that tensor's asymmetry, from 0 to 1, and near 1 the sign of C_Q means little. Q is 2.85783 for ²H, −25.58 for ¹⁷O, 772 for ¹¹⁵In, 107 for ⁷¹Ga and 122 for ⁶⁷Zn, in mb (Pyykkö, Mol. Phys. 116, 1328, 2018), the last good to 8%. The cores are frozen, so their polarisation is left out. The atoms described are any H, any hydroxyl's O, the nearest metal to any H on metal and, where electrons are trapped, the nearby metal or pair of metals whose spheres gain most s electrons in r²SCAN. Beside an H, those must also match the metals that hold the electrons in our DFT code. If that leaves no O or no metal, the most changed one is added, which is that within 4 Å whose 1s level the defect moves most, up or down. In, Ga and Zn count as bonded to O within 2.65, 2.35 and 2.5 Å, and to H within 2.45, 2.2 and 2.25, and H to O within 1.3.", "film's_making": "The film is modelled by 7 cubic, periodic and stoichiometric cells of 168 atoms, with no surface and no hydrogen of their own. A learned potential cooled each from a melt, at 10 K/ps from 1,900 to 700 K, at no pressure. 1 more of this film's cells was dropped for beginning to crystallise. r²SCAN relaxed the cells to zero pressure, though a cube keeps a shear stress of about 1 GPa, and aged them: it put a vacancy (neutral, and +2) or a proton at each O, or a hydride beside each metal atom, relaxed, undid that and relaxed again, and kept any form that was over 0.04 eV lower with no O–O or metal–metal bond. A wider search can still find lower ones. A sputtered or ALD film isn't made so, and its structure may differ.", "known_errors": "Against PySCF's r²SCAN with all electrons in 11 small molecules, the gradients at In, Ga and Zn were on average 10 to 12% too small with the usual potentials, and 2 to 4% with semicore ones, which free the next s and p shells. With either they were about 4% too small at O, and 3% too large at H. In four cells of amorphous InGaZnO₄, semicore potentials raised In's by 10%, Ga's by 9% and Zn's by 4%. No value here is corrected for that. In five defects' cells with the usual potentials, a cutoff of 600 eV or four k-points moved an element's in r²SCAN by under 1% on average. No larger cell was tried, and no second code has repeated a film.", "lab_check": "Against seven measured couplings of Zn, Ga and O in crystalline oxides and hydroxides, r²SCAN's median miss was 20%, which misses our bar of 15%, LAK's 20% and HSE06's 18%. r²SCAN's were 20 to 26% too small at three Ga, 43% at the one Zn, and up to 17% too large at three O. With semicore potentials, which we tried afterwards, its median miss was 18%. We found none at In or H, or in a film.", "series": "Quadrupole couplings: oxygen vacancies in amorphous In–Ga–Zn oxide (In:Ga:Zn = 3:1:2)", "cell": {"name": "cell 6, site 99", "atoms_with_no_defect": "In36 Ga12 Zn24 O96", "side_Å": 12.86, "film's_density_g/cm³": 6.19}, "charge": "+2", "metals_about_the_vacant_site_in_the_perfect_film": "In2Zn", "atoms_within_4_Å_of_the_defect_or_described_below,_by_their_numbers_in_this_cell,_xyz_in_Å": "the vacant site: 0.00 0.00 0.00; Zn 49: 0.12 -2.06 -0.76; O 128: 1.38 -0.84 -1.79; O 166: -1.07 1.44 -1.63; O 162: -0.20 -2.18 1.23; In 13: 1.24 1.34 1.80; In 7: -2.46 -0.05 -0.95; O 121: -2.72 -0.31 1.04; Zn 51: 2.86 -0.49 -0.53; O 116: -1.72 -2.08 -1.42; In 28: 0.67 0.96 -2.82; O 112: -0.60 1.27 2.72; O 125: 2.80 1.17 0.39; Ga 36: -1.89 -1.70 1.85; Zn 70: -0.40 3.17 -0.75; O 127: 1.01 3.16 0.65; O 150: 1.53 -0.53 3.12; O 117: 2.79 -2.25 0.48; In 2: 1.70 -2.41 2.27; O 105: 1.09 2.97 -2.30; Zn 53: 2.58 2.85 -0.77; O 115: -2.01 3.40 0.55", "nuclei": [{"nucleus": "¹⁷O of atom 128", "is": "the most changed O within 4 Å", "neighbours_(and_how_many_O_each_metal_has)": "Zn at 1.98 Å (4 O), Zn at 2.04 Å (4 O), In at 2.18 Å (5 O), In at 2.26 Å (5 O)", "from_the_defect_Å": 2.41, "in_the_perfect_film": "Zn at 1.95 Å (4 O), In at 2.10 Å (5 O), In at 2.17 Å (5 O), Zn at 2.21 Å (5 O)", "moved_from_there_Å": 0.28, "in_the_perfect_film_in_r²SCAN": {"C_Q_MHz": 1.52, "η": 0.45}, "C_Q_MHz": {"r²SCAN": 1.07, "LAK": -1.03, "HSE06": 1.17}, "η": {"r²SCAN": 0.97, "LAK": 0.9, "HSE06": 0.85}}, {"nucleus": "⁶⁷Zn of atom 49", "is": "the most changed metal within 4 Å", "neighbours": "O at 1.95, 2.02, 2.03 and 2.04 Å; nearest metal Zn at 3.08 Å", "from_the_defect_Å": 2.2, "in_the_perfect_film": "O at 1.96, 2.01, 2.06, 2.17 and 2.21 Å; nearest metal In at 2.99 Å", "moved_from_there_Å": 0.26, "in_the_perfect_film_in_r²SCAN": {"C_Q_MHz": -18.4, "η": 0.38}, "C_Q_MHz": {"r²SCAN": 14.1, "LAK": 14.4, "HSE06": 14.3}, "η": {"r²SCAN": 0.25, "LAK": 0.24, "HSE06": 0.26}}], "other_atoms_within_4_Å": {"columns": "the atom (and its neighbours), its distance from the defect in Å, C_Q in MHz in the perfect film in r²SCAN, the same here in r²SCAN, LAK and HSE06, and η here in r²SCAN", "rows": ["O 166 (In3Zn) 2.42 -0.93 -1.31 -1.18 -1.41 0.57", "O 162 (InGaZn2) 2.52 -4.57 3.78 3.56 3.95 0.85", "In 13 (5 O, was 6 O) 2.56 207 -244 -242 -262 0.76", "In 7 (5 O, was 6 O) 2.63 -192 -282 -279 -298 0.84", "O 121 (In2Ga) 2.93 5.18 4.94 4.55 5.19 0.54", "Zn 51 (4 O) 2.95 18.6 19.9 20.3 20.3 0.32", "O 116 (In2Zn2) 3.04 -2.51 -1.83 -1.80 -1.83 0.71", "In 28 (5 O) 3.05 212 204 202 216 0.45", "O 112 (In2Zn) 3.06 5.27 5.42 4.94 5.71 0.66", "O 125 (In2Zn2) 3.06 -2.27 -2.05 -2.10 -2.07 0.74", "Ga 36 (4 O) 3.15 -16.0 -10.1 -10.1 -10.5 0.60", "Zn 70 (5 O) 3.28 -16.2 12.0 12.4 12.0 0.45", "O 127 (InZn3) 3.38 -2.43 2.66 2.60 2.75 0.84", "O 150 (In3Zn) 3.51 -1.71 -1.72 -1.56 -1.88 0.36", "O 117 (InGaZn2) 3.62 3.10 3.35 3.21 3.48 0.45", "In 2 (5 O) 3.73 116 101 98 108 0.12", "O 105 (InZn3) 3.91 4.33 3.50 3.36 3.62 0.83", "Zn 53 (5 O) 3.92 13.8 16.2 16.7 16.2 0.63", "O 115 (In3Zn) 3.99 -2.20 -2.00 -1.88 -2.09 0.60"]}, "run_times": ["r²SCAN ground state, with core levels and field gradients, in VASP, 2 runs (167 to 168 atoms): 914 to 983 s each on 16 vCPUs (AMD EPYC, Intel Xeon).", "LAK ground state, with core levels and field gradients, in VASP (167 atoms): 792 s on 16 vCPUs (AMD EPYC).", "HSE06 ground state, with core levels and field gradients, in VASP (167 atoms): 3,475 s on 16 vCPUs (AMD EPYC)."]}